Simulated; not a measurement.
{"material": "amorphous SiO₂/largely crystalline HfO₂ with an oxide layer of 75% Gd and 25% Ba", "family": "dipole layers between amorphous silica and largely crystalline hafnia", "design": {"dopant": "Ba", "codopant": "Gd", "share": 75}, "added_cations_1e14_per_cm2": {"Ba": 1.81, "Gd": 5.44}, "method": "Learned potentials made this structure. NEP89 quenched the two films, and PET-MAD relaxed them, and then, with every mass set to 25 u, melted the middle of the stack at 5000 K, held it at 3200 K for 4.5 ps, cooled it to 1400 K in 9 ps and then to 100 K, and relaxed it. r²SCAN in VASP at 420 eV (PAW, Γ point, dipole correction) then relaxed it for up to 12 steps, towards 0.12 eV/Å. Atoms tagged 0 stayed where the potentials put them, and those tagged 2 moved as one body. A threshold shift is the vacuum step of a blank, which is the same stack with a layer of HfO₂, less this stack's. The learned potential is poor for open 4f shells, so it melted Y in place of Gd, and only the DFT relaxation tells the two apart. There Gd is trivalent, with its 4f electrons held in the core, so their levels are left out of the gap. Our DFT code has no PAW file of Eu, Gd or Yb with 4f in the core, so VASP calculated these cells. The undoped ones are our DFT code's.", "check_against_measurements": "This method missed its check: for six elements, differences between mean shifts were 0.32 V off, where 0.25 was allowed and predicting no change gives 0.44. That supports a large change's direction, and not its size. The other quantities are unchecked. No measured shift was compared for Ba. Measured with Gd alone, in other stacks: about −0.35 V from a cap of unknown dose, though +0.11 V without the gate's silicon overlayer (Caraveo-Frescas et al., Applied Physics Letters, 2012).", "limits": "There is no silicon channel, gate metal or fixed charge, and the layer was put at the interface by hand. The potentials have no explicit long-range electrostatics. PET-MAD's energies favour large dipoles more than r²SCAN's do, so it probably exaggerates differences between layers. The slab's free faces can set its gap. The melt's height is fixed by an assumed volume for each oxide, which the added thickness mostly repeats.", "note": "This is one small glass. Its step scatters from glass to glass by 0.6 to 1.2 V, depending on the layer, so only the mean of many is a prediction. A state's shares are of its weight inside VASP's PAW spheres, and another division would give other shares.", "zero_of_the_shifts": "The blank only adds HfO₂ to HfO₂, which should shift nothing, yet its vacuum step lies 0.26 ± 0.05 V from that of the stack with no layer, for an unknown cause. So the zero of these shifts is unsure by about that much, and those from the blank were mostly more negative than the measured ones.", "threshold_shift_of_all_cells_V": {"mean": -0.857, "standard_error": 0.074, "cells": 128, "mean_from_the_stack_with_no_layer": -0.592}, "r2SCAN": {"vacuum_step_hafnia_less_silica_eV": -1.106, "slab_gap_eV": 4.147, "highest_filled_state_shares": {"O": 0.92, "Si": 0.0, "Hf": 0.04, "Gd": 0.04, "Ba": 0.0}, "lowest_empty_state_shares": {"O": 0.14, "Si": 0.0, "Hf": 0.86, "Gd": 0.0, "Ba": 0.0}, "threshold_shift_V": -0.589, "largest_force_left_eV_per_angstrom": 0.226, "dopants": {"Ba": {"effective_coordination_number": 5.94, "oxygen_bond_angstrom": 2.749, "share_of_its_oxygens_on_Si": 0.36, "share_of_its_oxygens_on_Hf": 0.64}, "Gd": {"effective_coordination_number": 5.33, "oxygen_bond_angstrom": 2.3, "share_of_its_oxygens_on_Si": 0.43, "share_of_its_oxygens_on_Hf": 0.65}}, "Si_O_Si_bridges": 43, "oxygens_on_one_Si": 10, "O_O_bonds": 0}, "structure_from_the_learned_potentials": {"cell_angstrom": [10.5, 10.5, 29.0], "elements": "O O O O O Si Si O O O O O O O Si O O Si O O O Si Si Si Si O O Si O O O Si O Si O O O O O O O Si O O O Si O Si O O Si Si O O Si O Si O O Si Si O O O Si O Si O O Si O Si O O O O Hf Hf O Hf Hf O O O O O O O O Hf O O Hf Hf O Hf O Hf Hf O O O Hf O Hf Hf O Hf O Hf O O O O Hf O Hf Hf O Hf O Hf O Hf O O O O O O O O O O O O O O O Hf Hf Hf O O O Gd O Ba Ba O O Gd O Gd Gd Gd O O Gd O O O O", "tags": "0001000011000001111000010111010011111001001001101011111011010011100111102112122122111112222121222111112112221121221212221112111222121122212121121111111111111111111", "positions_angstrom": [[8.595, 2.858, 5.096], [7.49, 2.323, 7.407], [4.572, 2.184, 7.691], [3.823, 2.616, 10.28], [8.938, 7.068, 8.348], [7.246, 3.088, 5.998], [4.482, 1.883, 6.102], [7.182, 4.684, 6.28], [10.267, 4.108, 11.371], [4.267, 0.282, 9.536], [0.291, 10.341, 7.761], [3.583, 8.041, 5.645], [9.866, 8.601, 6.055], [5.073, 6.066, 6.209], [10.054, 2.414, 5.699], [1.036, 5.708, 12.885], [3.437, 6.918, 12.526], [4.775, 1.775, 9.272], [1.785, 10.006, 10.308], [5.875, 2.416, 5.418], [7.478, 7.368, 6.246], [3.532, 6.531, 6.249], [8.811, 2.454, 8.329], [4.026, 8.331, 12.117], [6.568, 6.095, 6.783], [8.768, 3.754, 9.207], [3.387, 9.516, 13.137], [3.776, 9.898, 14.735], [2.935, 6.519, 7.769], [3.734, 5.017, 9.436], [10.207, 0.818, 5.361], [3.209, 9.513, 6.232], [2.481, 4.163, 11.567], [7.095, 7.874, 12.051], [0.56, 8.143, 12.094], [3.071, 0.785, 15.15], [9.045, 1.159, 9.255], [2.65, 5.409, 5.435], [6.499, 6.269, 8.404], [6.23, 1.961, 9.99], [4.184, 0.282, 5.857], [2.167, 3.931, 5.976], [1.237, 5.636, 9.854], [8.343, 9.506, 7.874], [10.048, 2.59, 7.309], [7.73, 6.721, 9.407], [7.753, 0.75, 11.706], [9.527, 10.202, 8.771], [7.744, 3.378, 11.633], [0.786, 3.398, 5.273], [3.932, 4.182, 10.768], [0.477, 9.429, 11.19], [9.848, 9.272, 10.024], [3.771, 8.492, 10.504], [1.118, 5.04, 11.417], [2.064, 4.099, 7.61], [3.175, 9.601, 9.474], [5.202, 4.588, 11.586], [1.741, 9.798, 5.637], [8.786, 4.211, 10.732], [8.673, 8.107, 7.079], [3.147, 9.31, 7.835], [8.374, 5.748, 10.537], [5.632, 8.443, 12.409], [8.759, 10.464, 12.669], [3.262, 2.797, 5.571], [2.335, 5.307, 8.681], [7.162, 7.855, 10.418], [8.513, 0.421, 14.21], [6.778, 2.04, 11.548], [5.759, 2.035, 12.807], [0.245, 10.005, 6.171], [3.964, 2.695, 23.837], [7.489, 1.238, 19.324], [7.456, 6.556, 12.938], [1.523, 2.694, 23.897], [3.796, 0.916, 19.647], [2.672, 4.444, 23.472], [9.172, 7.943, 21.883], [6.587, 9.983, 18.57], [0.084, 6.193, 22.373], [9.213, 9.699, 23.833], [10.151, 2.74, 20.143], [10.494, 7.686, 17.86], [8.341, 6.533, 19.022], [10.092, 0.761, 17.89], [10.476, 2.193, 15.625], [9.212, 2.698, 23.836], [6.771, 2.696, 23.89], [2.671, 0.943, 23.471], [6.452, 0.946, 22.072], [5.134, 6.326, 20.182], [7.918, 4.445, 23.464], [9.299, 4.544, 19.673], [1.522, 9.692, 23.896], [0.085, 2.695, 22.367], [9.175, 0.952, 21.879], [8.996, 3.44, 15.884], [6.247, 2.735, 18.508], [5.245, 9.759, 20.231], [9.258, 7.978, 15.392], [7.439, 2.392, 16.834], [2.671, 7.942, 23.473], [3.706, 4.078, 14.084], [9.137, 6.484, 16.771], [5.334, 6.196, 22.363], [6.448, 4.446, 22.073], [7.919, 7.945, 23.465], [7.499, 3.384, 14.508], [9.41, 0.806, 19.695], [3.924, 0.946, 21.885], [2.506, 2.04, 18.694], [6.772, 6.196, 23.888], [3.965, 9.698, 23.842], [4.04, 8.097, 19.654], [3.923, 7.95, 21.886], [9.713, 7.941, 19.728], [7.921, 0.946, 23.462], [1.2, 0.945, 22.081], [0.087, 9.693, 22.366], [9.563, 4.527, 17.64], [6.373, 5.941, 18.616], [0.058, 6.08, 20.266], [5.334, 2.695, 22.364], [5.262, 4.432, 17.933], [7.355, 4.219, 19.43], [5.394, 10.021, 14.745], [1.198, 4.446, 22.086], [1.524, 6.193, 23.904], [3.967, 6.196, 23.84], [7.234, 9.816, 16.687], [6.772, 9.696, 23.891], [2.824, 7.016, 18.508], [0.1, 9.699, 20.294], [9.169, 4.451, 21.88], [3.92, 4.45, 21.883], [9.213, 6.195, 23.844], [5.158, 0.963, 18.084], [1.2, 7.94, 22.084], [1.921, 8.003, 16.959], [5.333, 9.696, 22.367], [3.006, 5.882, 14.171], [5.569, 8.056, 18.2], [6.45, 7.947, 22.074], [1.762, 6.564, 15.644], [5.829, 8.026, 15.838], [8.321, 8.867, 12.594], [2.749, 1.9, 12.861], [2.945, 4.522, 19.474], [8.298, 9.325, 19.34], [3.58, 8.68, 15.822], [6.603, 1.367, 14.918], [7.142, 6.414, 16.719], [9.402, 10.074, 16.116], [9.746, 6.965, 13.505], [5.989, 4.718, 13.575], [5.011, 2.572, 20.186], [10.329, 0.127, 12.188], [1.556, 1.234, 16.865], [9.428, 5.322, 15.158], [1.068, 9.688, 16.281], [2.94, 9.666, 18.966], [4.904, 6.366, 14.758]]}, "structure_after_r2SCAN": {"cell_angstrom": [10.5, 10.5, 29.0], "elements": "O O O O O Si Si O O O O O O O Si O O Si O O O Si Si Si Si O O Si O O O Si O Si O O O O O O O Si O O O Si O Si O O Si Si O O Si O Si O O Si Si O O O Si O Si O O Si O Si O O O O Hf Hf O Hf Hf O O O O O O O O Hf O O Hf Hf O Hf O Hf Hf O O O Hf O Hf Hf O Hf O Hf O O O O Hf O Hf Hf O Hf O Hf O Hf O O O O O O O O O O O O O O O Hf Hf Hf O O O Gd O Ba Ba O O Gd O Gd Gd Gd O O Gd O O O O", "tags": "0001000011000001111000010111010011111001001001101011111011010011100111102112122122111112222121222111112112221121221212221112111222121122212121121111111111111111111", "positions_angstrom": [[8.595, 2.858, 5.096], [7.49, 2.323, 7.407], [4.572, 2.184, 7.691], [3.793, 2.507, 10.248], [8.938, 7.068, 8.348], [7.246, 3.088, 5.998], [4.482, 1.883, 6.102], [7.182, 4.684, 6.28], [10.272, 4.191, 11.421], [4.424, 0.201, 9.482], [0.291, 10.341, 7.761], [3.583, 8.041, 5.645], [9.866, 8.601, 6.055], [5.073, 6.066, 6.209], [10.054, 2.414, 5.699], [1.204, 5.754, 12.826], [3.595, 6.888, 12.496], [4.811, 1.734, 9.253], [1.867, 10.107, 10.246], [5.875, 2.416, 5.418], [7.478, 7.368, 6.246], [3.532, 6.531, 6.249], [8.811, 2.454, 8.329], [4.071, 8.319, 12.02], [6.568, 6.095, 6.783], [8.824, 3.766, 9.202], [3.507, 9.539, 13.028], [4.143, 9.898, 14.54], [2.935, 6.519, 7.769], [3.725, 4.955, 9.418], [10.207, 0.818, 5.361], [3.209, 9.513, 6.232], [2.479, 4.07, 11.498], [7.15, 7.969, 11.983], [0.728, 8.206, 12.002], [3.587, 0.838, 15.013], [9.05, 1.159, 9.251], [2.65, 5.409, 5.435], [6.499, 6.269, 8.404], [6.249, 2.007, 9.971], [4.184, 0.282, 5.857], [2.167, 3.931, 5.976], [1.246, 5.646, 9.849], [8.343, 9.506, 7.874], [10.048, 2.59, 7.309], [7.733, 6.728, 9.392], [7.817, 0.798, 11.605], [9.527, 10.202, 8.771], [7.773, 3.413, 11.604], [0.786, 3.398, 5.273], [3.936, 4.072, 10.72], [0.587, 9.487, 11.106], [9.914, 9.264, 9.994], [3.735, 8.434, 10.428], [1.187, 5.032, 11.397], [2.064, 4.099, 7.61], [3.238, 9.612, 9.441], [5.242, 4.47, 11.481], [1.741, 9.798, 5.637], [8.817, 4.24, 10.72], [8.673, 8.107, 7.079], [3.147, 9.31, 7.835], [8.373, 5.772, 10.541], [5.671, 8.502, 12.238], [8.852, 10.547, 12.558], [3.262, 2.797, 5.571], [2.335, 5.307, 8.681], [7.246, 7.922, 10.356], [8.728, 0.561, 14.083], [6.811, 2.072, 11.52], [5.866, 2.087, 12.823], [0.245, 10.005, 6.171], [4.418, 2.668, 23.5], [7.905, 1.176, 19.084], [7.464, 6.682, 12.933], [1.977, 2.668, 23.561], [4.261, 0.884, 19.321], [3.126, 4.417, 23.135], [9.626, 7.917, 21.546], [7.012, 9.951, 18.266], [0.538, 6.166, 22.036], [9.667, 9.672, 23.497], [10.598, 2.712, 19.832], [10.918, 7.742, 17.6], [8.81, 6.502, 18.703], [10.5, 0.862, 17.594], [10.918, 2.24, 15.194], [9.666, 2.672, 23.499], [7.225, 2.669, 23.554], [3.125, 0.917, 23.134], [6.906, 0.92, 21.736], [5.603, 6.303, 19.862], [8.372, 4.419, 23.128], [9.779, 4.519, 19.36], [1.976, 9.666, 23.559], [0.539, 2.669, 22.03], [9.629, 0.925, 21.543], [9.371, 3.432, 15.571], [6.742, 2.718, 18.281], [5.676, 9.742, 19.908], [9.575, 7.988, 15.19], [7.973, 2.373, 16.676], [3.125, 7.916, 23.136], [3.696, 4.016, 14.04], [9.615, 6.46, 16.523], [5.787, 6.17, 22.026], [6.902, 4.42, 21.737], [8.373, 7.918, 23.128], [7.722, 3.407, 14.405], [9.827, 0.788, 19.393], [4.378, 0.92, 21.549], [2.945, 2.029, 18.481], [7.226, 6.17, 23.552], [4.419, 9.672, 23.506], [4.526, 8.047, 19.337], [4.377, 7.923, 21.55], [10.131, 7.926, 19.431], [8.375, 0.92, 23.126], [1.654, 0.918, 21.745], [0.541, 9.667, 22.03], [10.033, 4.485, 17.334], [6.85, 5.9, 18.298], [0.503, 6.063, 19.946], [5.788, 2.669, 22.028], [5.749, 4.381, 17.641], [7.837, 4.209, 19.142], [5.757, 9.927, 14.452], [1.652, 4.42, 21.749], [1.978, 6.167, 23.567], [4.421, 6.17, 23.503], [7.566, 9.88, 16.39], [7.226, 9.67, 23.554], [3.223, 7.006, 18.314], [0.526, 9.684, 19.969], [9.623, 4.425, 21.544], [4.374, 4.423, 21.546], [9.667, 6.168, 23.508], [5.624, 0.985, 17.746], [1.654, 7.913, 21.748], [2.345, 8.122, 16.819], [5.787, 9.67, 22.031], [3.132, 5.86, 14.133], [6.035, 8.007, 17.895], [6.903, 7.92, 21.738], [2.001, 6.609, 15.613], [6.243, 7.903, 15.475], [8.388, 8.957, 12.508], [2.473, 1.885, 12.93], [3.423, 4.505, 19.155], [8.758, 9.306, 18.938], [3.956, 8.669, 15.616], [6.767, 1.351, 14.942], [7.612, 6.333, 16.438], [9.77, 10.114, 15.871], [9.839, 6.977, 13.283], [6.055, 4.605, 13.481], [5.46, 2.528, 19.884], [10.425, 0.192, 12.071], [1.968, 1.332, 16.603], [9.766, 5.312, 14.888], [1.483, 9.76, 16.04], [3.442, 9.631, 18.548], [5.04, 6.24, 14.711]]}, "run_times": ["melt and quench of 2 cells with the learned potential PET-MAD, 64 runs (163 atoms): 2,073 to 5,103 s each on 4 vCPUs (AMD EPYC, Intel Xeon).", "r²SCAN relaxation in VASP, 128 runs (163 atoms): 1,079 to 4,768 s each on 16 vCPUs (AMD EPYC, Intel Xeon).", "HSE06 single point in VASP, 4 runs (163 atoms): 1,829 to 2,457 s each on 16 vCPUs (AMD EPYC, Intel Xeon)."]}